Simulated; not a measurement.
{"formula": "Ba7Bi3O2", "space_group": "I4/mmm", "property": "orbital make-up of the electronic states", "method": {"name": "r²SCAN+rVV10, with Löwdin's projections of the states", "program": "our DFT code", "known_error": "In our tests on 61 crystals, our DFT code and VASP agreed within 0.05 eV on a centre and 1 point on a share nine times in ten, but another choice of orbitals often changes a share by 10 to 60% of itself, and typically moves a centre by 0.1 eV, or by 0.3 for an early metal's d and 0.7 for a metal's p."}, "notes": ["Our DFT code projects the states on free atoms' orbitals, made orthogonal by Löwdin's method, and our own script averages over energy, so counts and shares are approximate.", "A shell's centre is the mean energy of the middle 80% of its filled states, over all its element's atoms, and its marks are the means around their 10% and 90% points. Its count includes its share of the bonds, so a formally empty shell has one too.", "What a shell has below the lowest energy that is counted, as in the 2s bands of N, O and F, is left out, so its count can be short.", "Energies are from the Fermi level, and states are counted down to −12 eV, or −17 for Ba 5p and Bi 6s. A shell may have gaps between its marks, so its centre is a mean and needn't be a level. Weight in a distant band can pull a mark far out, and the centre too.", "Densities of states are of both spins, and are converged to about 5%, except beside narrow peaks and in dips. Those at the Fermi level are averaged over about 0.1 eV, so beside a steep edge they take in its tail.", "The rest of the states lies in shells that aren't named, such as most elements' outer s, or in no orbital, as between the atoms. Most metals' empty p shells aren't projected on, so their neighbours' counts and shares take in part of that weight.", "The empty d shell of Ba is projected on for the shares, and not for the counts.", "The d shell of Ba is wide enough to take in part of the neighbours' states, so its weight at the Fermi level can be too high.", "These states are calculated without spin–orbit coupling, which would split Ba 5p and Bi 6p."], "structure": {"cell": {"a": 5.355, "c": 29.121}, "sites": [["Ba", "2a", 0, 0, 0], ["Ba", "4e", 0, 0, 0.1997], ["Ba", "8g", 0, 0.5, 0.095], ["Bi", "2b", 0, 0, 0.5], ["Bi", "4e", 0, 0, 0.3209], ["O", "4e", 0, 0, 0.0936]], "relaxed_in": "r²SCAN+rVV10", "starting_structure": "a calculated one from the Alexandria database"}, "values": {"filled_shells": {"Ba 5p": {"electrons_per_atom": 5.9, "centre_eV": -14.83, "lower_mark_eV": -15.3, "upper_mark_eV": -14.3}, "Bi 6s": {"electrons_per_atom": 1.8, "centre_eV": -10.89, "lower_mark_eV": -11.3, "upper_mark_eV": -10.8}, "Bi 6p": {"electrons_per_atom": 4.8, "centre_eV": -2.43, "lower_mark_eV": -3.1, "upper_mark_eV": -2.0}, "O 2p": {"electrons_per_atom": 5.3, "centre_eV": -4.35, "lower_mark_eV": -4.9, "upper_mark_eV": -3.6}}, "states_at_the_fermi_level_per_eV_per_atom": 0.38, "mean_states_per_eV_per_atom_in_ranges_from_the_fermi_level": {"−1.5 to 0 eV": 0.056, "−0.3 to 0 eV": 0.24, "0 to 0.3 eV": 0.61, "0 to 1.5 eV": 0.98}, "shares_at_the_fermi_level_percent": {"Ba 5d": 89, "Bi 6p": 4, "Bi 6s": 1, "the rest": 5}, "states_at_the_fermi_level_per_eV_per_atom_of_its_element": {"Ba 5d": 0.58, "Bi 6s": 0.008, "Bi 6p": 0.067, "O 2p": 0.008}}, "ground_state": {"method": "r²SCAN+rVV10", "program": "our DFT code", "energy_above_hull_meV_per_atom": 17, "magnetic_order": "none"}, "notes_on_the_results": {"notes": ["Within 1.5 eV of the Fermi level the density of states, per eV and atom and averaged over about 0.1 eV, is highest (1.27) at +0.90 eV. Unaveraged, it is under 0.002, as in a gap or a very light band, from about −1.43 to −0.68 eV."]}, "run_times": {"this_property": ["Our DFT code, r²SCAN+rVV10 single point with density of states, 2 runs (12 atoms, 7×7×7 k-mesh, 13×13×13 k-mesh for the density of states): 54 to 59 s each on 16 vCPUs (AMD EPYC).", "Of these, the runs added for the analysis of the shells (methods run: r²SCAN+rVV10) used 16 vCPU-minutes.", "Of these, the runs added for the analysis of the Fermi level (methods run: r²SCAN+rVV10) used 14 vCPU-minutes.", "A calculation may also rest on runs that weren't added for it."]}}